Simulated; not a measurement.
{"material": "monolayer GaTe on Cu₃Au(111)", "family": "contacts to monolayer semiconductors", "design": {"channel": "GaTe", "contact": "Cu3Au", "face": null}, "system": "monolayer GaTe on Cu₃Au(111)", "channel": "GaTe", "contact": "Cu₃Au", "contact_structure": "L1₂", "contact_face": "(111)", "method": "One unstrained sheet on a slab of the contact, relaxed in r²SCAN+rVV10 by our DFT code, with 0.1 eV of Gaussian smearing, from a structure that the learned potential PET-MAD had chosen and relaxed. The free sheet's HSE06 band edges, with spin–orbit shifts from r²SCAN in VASP, are placed by the electrostatic potential at the sheet's innermost atoms. The values are the cells' weighted mean.", "check_against_measurements": {"summary": "Against published spectra of 18 monolayers on clean conductors (such as those of Bruix et al.), hole barriers were 0.20 eV off (root mean square, and 0.64 at worst), and the change from one channel to another 0.13 eV off, while three monolayer transistors' electron barriers (Xing et al. and Liu et al.) were 0.16 to 0.63 eV under the calculated ones. The change from one contact to another is much less sure: in those spectra it was 0.23 eV off, no better than predicting no change (0.20), and in devices, mostly of thicker flakes that were calculated as one sheet, it was 0.34 eV off against 0.42, a gain that rests on one laboratory's series, with only 5 of 14 large calculated changes measured at half their size or more. One more measured contact gave no result, as its relaxation didn't settle. A later comparison, with one spectrum each of MoSSe, WSSe, PtTe₂, phosphorene, arsenene and PbI₂ (such as that of Sakano et al.), was worse: their hole barriers were 0.38 eV off (0.73 for phosphorene), and a change of channel 0.41 eV, against 0.73 for predicting none. Beyond those, only the dichalcogenides of Mo and W, PtSe₂, InSe and GaSe were compared. The other properties, the metallic compounds and most of the other contacts weren't.", "properties": {"electron barrier": {"bar": "missed, with an error of 0.23 eV in a change of contact in spectra, against 0.20 for predicting no change, though it met the bar in devices and, over all the spectra, for a change of channel", "least_change_taken_as_resolved": "0.45 eV"}, "hole barrier": {"bar": "missed, with an error of 0.23 eV in a change of contact in spectra, against 0.20 for predicting no change, though it met the bar in devices and, over all the spectra, for a change of channel", "least_change_taken_as_resolved": "0.45 eV"}}, "failed": {"a barrier's change between two contacts, against spectra": "an error in a change of 0.23 eV, against a bar of 0.40 and 0.20 for predicting no change, though it beat that against devices"}}, "limits": "This is an ideal, clean and static contact to an undoped sheet, unlike a metal that is evaporated straight onto one. The free sheet's edges are moved rigidly, which leaves out the contact's screening of the gap and the mixing of their states. Barriers read from transistors can be far lower. Only pure Fe, Co and Ni have spin, and no charge density wave is looked for. The sheet can shift one thin slab's work function by up to about 0.3 eV.", "caution": "Some of these results are doubtful; see the notes after them.", "definitions": "The electron barrier is the sheet's conduction edge less the Fermi level, and the hole barrier the Fermi level less its valence edge. The spacing is between the two facing planes of atoms. The work of separation parts the two without letting either relax.", "free_sheet": {"structure": "GaSe type", "lattice_A": [4.064, 4.064], "ionisation_energy_eV": 5.626, "electron_affinity_eV": 3.504}, "values": {"electron_barrier_eV": 0.57, "hole_barrier_eV": 1.553, "work_function_of_slab_underside_eV": 4.869, "vacuum_level_change_on_adding_sheet_eV": -0.778, "rigid_work_of_separation_J_per_m2": 0.739, "spacing_between_outer_planes_A": 2.596}, "cells": [{"contact_thickness": "5 planes", "contact_strains": [0.0227, 0.0227], "area_A2": 100.12, "weight": 0.5, "values": {"electron_barrier_eV": 0.561, "hole_barrier_eV": 1.561, "work_function_of_slab_underside_eV": 4.862, "vacuum_level_change_on_adding_sheet_eV": -0.777, "rigid_work_of_separation_J_per_m2": 0.767, "spacing_between_outer_planes_A": 2.575}, "largest_force_eV_per_A": 0.019, "structure_from_learned_potential": {"cell_A": [[-2.032, 10.558, 0.0], [-8.128, -7.039, 0.0], [0.0, 0.0, 30.214]], "symbols": ["Ga", "Ga", "Te", "Te", "Ga", "Ga", "Te", "Te", "Ga", "Ga", "Te", "Te", "Ga", "Ga", "Te", "Te", "Ga", "Ga", "Te", "Te", "Ga", "Ga", "Te", "Te", "Ga", "Ga", "Te", "Te", "Au", "Au", "Au", "Au", "Cu", "Cu", "Cu", "Cu", "Cu", "Cu", "Cu", "Cu", "Cu", "Cu", "Cu", "Cu", "Au", "Au", "Au", "Au", "Cu", "Cu", "Cu", "Cu", "Cu", "Cu", "Cu", "Cu", "Cu", "Cu", "Cu", "Cu", "Au", "Au", "Au", "Au", "Cu", "Cu", "Cu", "Cu", "Cu", "Cu", "Cu", "Cu", "Cu", "Cu", "Cu", "Cu", "Au", "Au", "Au", "Au", "Cu", "Cu", "Cu", "Cu", "Cu", "Cu", "Cu", "Cu", "Cu", "Cu", "Cu", "Cu", "Au", "Au", "Au", "Au", "Cu", "Cu", "Cu", "Cu", "Cu", "Cu", "Cu", "Cu", "Cu", "Cu", "Cu", "Cu"], "positions_A": [[-10.509, 1.071, 21.964], [-10.482, 1.051, 19.538], [-10.519, 3.45, 23.167], [-10.519, 3.426, 18.325], [-12.576, 4.617, 21.929], [-12.596, 4.603, 19.504], [-12.548, 6.975, 23.164], [-12.575, 6.932, 18.181], [-8.466, 4.632, 21.928], [-8.455, 4.637, 19.492], [-8.5, 6.975, 23.186], [-8.492, 6.956, 18.108], [-10.517, 8.148, 21.874], [-10.507, 8.157, 19.42], [-10.497, 10.468, 23.201], [-10.495, 10.526, 18.122], [-4.447, 4.608, 21.918], [-4.446, 4.594, 19.475], [-4.434, 6.948, 23.204], [-4.346, 6.936, 18.174], [-6.455, 8.11, 21.901], [-6.441, 8.081, 19.452], [-6.466, 10.461, 23.18], [-6.444, 10.426, 18.165], [-8.485, 11.663, 21.907], [-8.47, 11.66, 19.454], [-8.491, 13.991, 23.214], [-8.508, 14.01, 18.11], [-1.03, 5.258, 15.51], [-5.072, 1.77, 15.517], [0.005, -0.006, 15.558], [-4.074, -3.519, 15.514], [-9.692, 0.854, 15.484], [-5.678, 4.389, 15.489], [-8.715, -4.426, 15.452], [-4.629, -0.876, 15.528], [-7.081, -0.059, 15.488], [-3.011, 3.467, 15.536], [-6.064, -5.314, 15.47], [-1.969, -1.83, 15.446], [-7.594, 2.718, 15.486], [-3.541, 6.23, 15.514], [-6.588, -2.594, 15.515], [-2.513, 0.951, 15.434], [-8.128, 1.173, 13.408], [-4.064, 4.692, 13.408], [-7.112, -4.106, 13.408], [-3.048, -0.587, 13.408], [-8.636, 3.813, 13.405], [-4.572, 7.332, 13.405], [-7.62, -1.466, 13.405], [-3.556, 2.053, 13.405], [-6.096, 2.933, 13.405], [-2.032, 6.452, 13.405], [-5.08, -2.346, 13.405], [-1.016, 1.173, 13.405], [-6.604, 5.572, 13.405], [-2.54, 9.092, 13.405], [-5.588, 0.293, 13.405], [-1.524, 3.813, 13.405], [-7.112, 4.106, 11.283], [-3.048, 7.625, 11.283], [-6.096, -1.173, 11.283], [-2.032, 2.346, 11.283], [-5.588, -3.813, 11.289], [-1.524, -0.293, 11.289], [-6.604, 1.466, 11.289], [-2.54, 4.986, 11.289], [-5.08, 5.866, 11.289], [-9.144, 2.346, 11.289], [-4.064, 0.587, 11.289], [-8.128, -2.933, 11.289], [-3.556, -2.053, 11.289], [-7.62, -5.572, 11.289], [-4.572, 3.226, 11.289], [-8.636, -0.293, 11.289], [-4.064, -3.519, 9.194], [0.0, 0.0, 9.194], [-5.08, 1.76, 9.194], [-1.016, 5.279, 9.194], [-4.572, -0.88, 9.153], [-8.636, -4.399, 9.153], [-5.588, 4.399, 9.153], [-9.652, 0.88, 9.153], [-2.032, -1.76, 9.153], [-6.096, -5.279, 9.153], [-3.048, 3.519, 9.153], [-7.112, 0.0, 9.153], [-2.54, 0.88, 9.153], [-6.604, -2.64, 9.153], [-3.556, 6.159, 9.153], [-7.62, 2.64, 9.153], [-3.048, -0.587, 7.0], [-7.112, -4.106, 7.0], [-4.064, 4.692, 7.0], [-8.128, 1.173, 7.0], [-3.556, 2.053, 7.088], [-7.62, -1.466, 7.088], [-4.572, 7.332, 7.088], [-8.636, 3.813, 7.088], [-1.016, 1.173, 7.088], [-5.08, -2.346, 7.088], [-2.032, 6.452, 7.088], [-6.096, 2.933, 7.088], [-1.524, 3.813, 7.088], [-5.588, 0.293, 7.088], [-2.54, 9.092, 7.088], [-6.604, 5.572, 7.088]]}, "structure_after_dft": {"cell_A": [[-2.032, 10.558, 0.0], [-8.128, -7.039, 0.0], [0.0, 0.0, 30.214]], "symbols": ["Ga", "Ga", "Te", "Te", "Ga", "Ga", "Te", "Te", "Ga", "Ga", "Te", "Te", "Ga", "Ga", "Te", "Te", "Ga", "Ga", "Te", "Te", "Ga", "Ga", "Te", "Te", "Ga", "Ga", "Te", "Te", "Au", "Au", "Au", "Au", "Cu", "Cu", "Cu", "Cu", "Cu", "Cu", "Cu", "Cu", "Cu", "Cu", "Cu", "Cu", "Au", "Au", "Au", "Au", "Cu", "Cu", "Cu", "Cu", "Cu", "Cu", "Cu", "Cu", "Cu", "Cu", "Cu", "Cu", "Au", "Au", "Au", "Au", "Cu", "Cu", "Cu", "Cu", "Cu", "Cu", "Cu", "Cu", "Cu", "Cu", "Cu", "Cu", "Au", "Au", "Au", "Au", "Cu", "Cu", "Cu", "Cu", "Cu", "Cu", "Cu", "Cu", "Cu", "Cu", "Cu", "Cu", "Au", "Au", "Au", "Au", "Cu", "Cu", "Cu", "Cu", "Cu", "Cu", "Cu", "Cu", "Cu", "Cu", "Cu", "Cu"], "positions_A": [[-10.51, 1.064, 21.874], [-10.484, 1.026, 19.438], [-10.512, 3.437, 23.088], [-10.51, 3.441, 18.291], [-12.567, 4.618, 21.874], [-12.602, 4.624, 19.446], [-12.548, 6.975, 23.102], [-12.565, 6.941, 18.109], [-8.459, 4.625, 21.864], [-8.424, 4.657, 19.426], [-8.496, 6.971, 23.112], [-8.5, 6.968, 18.032], [-10.519, 8.143, 21.82], [-10.507, 8.164, 19.368], [-10.495, 10.474, 23.116], [-10.495, 10.509, 18.009], [-4.439, 4.609, 21.846], [-4.448, 4.611, 19.393], [-4.43, 6.949, 23.124], [-4.377, 6.95, 18.053], [-6.452, 8.113, 21.836], [-6.453, 8.093, 19.387], [-6.465, 10.462, 23.105], [-6.442, 10.449, 18.09], [-8.48, 11.66, 21.827], [-8.477, 11.676, 19.371], [-8.479, 13.987, 23.132], [-8.506, 14.021, 18.0], [-1.023, 5.271, 15.525], [-5.071, 1.761, 15.527], [0.0, 0.002, 15.563], [-4.074, -3.522, 15.529], [-9.702, 0.866, 15.498], [-5.656, 4.391, 15.503], [-8.698, -4.415, 15.474], [-4.626, -0.887, 15.525], [-7.074, -0.052, 15.502], [-3.013, 3.475, 15.533], [-6.057, -5.323, 15.491], [-1.983, -1.809, 15.47], [-7.605, 2.693, 15.505], [-3.536, 6.218, 15.514], [-6.585, -2.581, 15.519], [-2.513, 0.95, 15.458], [-8.128, 1.173, 13.44], [-4.064, 4.692, 13.44], [-7.112, -4.106, 13.44], [-3.048, -0.587, 13.44], [-8.636, 3.813, 13.426], [-4.572, 7.332, 13.426], [-7.62, -1.466, 13.426], [-3.556, 2.053, 13.426], [-6.096, 2.933, 13.426], [-2.032, 6.452, 13.426], [-5.08, -2.346, 13.426], [-1.016, 1.173, 13.426], [-6.604, 5.572, 13.426], [-2.54, 9.092, 13.426], [-5.588, 0.293, 13.426], [-1.524, 3.813, 13.426], [-7.112, 4.106, 11.326], [-3.048, 7.625, 11.326], [-6.096, -1.173, 11.326], [-2.032, 2.346, 11.326], [-5.588, -3.813, 11.34], [-1.524, -0.293, 11.34], [-6.604, 1.466, 11.34], [-2.54, 4.986, 11.34], [-5.08, 5.866, 11.34], [-9.144, 2.346, 11.34], [-4.064, 0.587, 11.34], [-8.128, -2.933, 11.34], [-3.556, -2.053, 11.34], [-7.62, -5.572, 11.34], [-4.572, 3.226, 11.34], [-8.636, -0.293, 11.34], [-4.064, -3.519, 9.262], [0.0, 0.0, 9.262], [-5.08, 1.76, 9.262], [-1.016, 5.279, 9.262], [-4.572, -0.88, 9.224], [-8.636, -4.399, 9.224], [-5.588, 4.399, 9.224], [-9.652, 0.88, 9.224], [-2.032, -1.76, 9.224], [-6.096, -5.279, 9.224], [-3.048, 3.519, 9.224], [-7.112, 0.0, 9.224], [-2.54, 0.88, 9.224], [-6.604, -2.64, 9.224], [-3.556, 6.159, 9.224], [-7.62, 2.64, 9.224], [-3.048, -0.587, 7.094], [-7.112, -4.106, 7.094], [-4.064, 4.692, 7.094], [-8.128, 1.173, 7.094], [-3.556, 2.053, 7.176], [-7.62, -1.466, 7.176], [-4.572, 7.332, 7.176], [-8.636, 3.813, 7.176], [-1.016, 1.173, 7.176], [-5.08, -2.346, 7.176], [-2.032, 6.452, 7.176], [-6.096, 2.933, 7.176], [-1.524, 3.813, 7.176], [-5.588, 0.293, 7.176], [-2.54, 9.092, 7.176], [-6.604, 5.572, 7.176]]}}, {"contact_thickness": "6 planes", "contact_strains": [0.0227, 0.0227], "area_A2": 100.12, "weight": 0.5, "values": {"electron_barrier_eV": 0.578, "hole_barrier_eV": 1.545, "work_function_of_slab_underside_eV": 4.877, "vacuum_level_change_on_adding_sheet_eV": -0.779, "rigid_work_of_separation_J_per_m2": 0.71, "spacing_between_outer_planes_A": 2.617}, "largest_force_eV_per_A": 0.031, "structure_from_learned_potential": {"cell_A": [[-2.032, 10.558, 0.0], [-8.128, -7.039, 0.0], [0.0, 0.0, 32.359]], "symbols": ["Ga", "Ga", "Te", "Te", "Ga", "Ga", "Te", "Te", "Ga", "Ga", "Te", "Te", "Ga", "Ga", "Te", "Te", "Ga", "Ga", "Te", "Te", "Ga", "Ga", "Te", "Te", "Ga", "Ga", "Te", "Te", "Au", "Au", "Au", "Au", "Cu", "Cu", "Cu", "Cu", "Cu", "Cu", "Cu", "Cu", "Cu", "Cu", "Cu", "Cu", "Au", "Au", "Au", "Au", "Cu", "Cu", "Cu", "Cu", "Cu", "Cu", "Cu", "Cu", "Cu", "Cu", "Cu", "Cu", "Au", "Au", "Au", "Au", "Cu", "Cu", "Cu", "Cu", "Cu", "Cu", "Cu", "Cu", "Cu", "Cu", "Cu", "Cu", "Au", "Au", "Au", "Au", "Cu", "Cu", "Cu", "Cu", "Cu", "Cu", "Cu", "Cu", "Cu", "Cu", "Cu", "Cu", "Au", "Au", "Au", "Au", "Cu", "Cu", "Cu", "Cu", "Cu", "Cu", "Cu", "Cu", "Cu", "Cu", "Cu", "Cu", "Au", "Au", "Au", "Au", "Cu", "Cu", "Cu", "Cu", "Cu", "Cu", "Cu", "Cu", "Cu", "Cu", "Cu", "Cu"], "positions_A": [[-16.07, 0.152, 24.05], [-16.067, 0.149, 21.602], [-16.061, 2.486, 25.342], [-16.062, 2.482, 20.236], [-18.086, 3.65, 24.058], [-18.08, 3.641, 21.615], [-18.114, 6.002, 25.316], [-18.067, 5.996, 20.342], [-14.046, 3.667, 24.049], [-14.05, 3.661, 21.597], [-14.031, 5.996, 25.36], [-13.995, 6.031, 20.317], [-16.056, 7.172, 24.092], [-16.036, 7.151, 21.661], [-16.081, 9.527, 25.342], [-16.055, 9.492, 20.363], [-9.979, 3.663, 24.025], [-9.982, 3.653, 21.578], [-9.956, 5.995, 25.331], [-9.978, 6.019, 20.304], [-11.999, 7.181, 24.099], [-11.988, 7.182, 21.667], [-11.993, 9.533, 25.35], [-12.018, 9.531, 20.366], [-14.039, 10.701, 24.099], [-14.053, 10.691, 21.67], [-14.038, 13.064, 25.326], [-14.064, 13.004, 20.315], [-1.011, 5.269, 17.674], [-5.104, 1.749, 17.659], [0.007, 0.002, 17.648], [-4.067, -3.506, 17.673], [-9.743, 0.866, 17.582], [-5.674, 4.387, 17.59], [-8.666, -4.412, 17.68], [-4.654, -0.898, 17.627], [-7.066, -0.068, 17.603], [-3.013, 3.45, 17.622], [-6.046, -5.346, 17.584], [-2.009, -1.773, 17.68], [-7.619, 2.669, 17.683], [-3.529, 6.238, 17.587], [-6.588, -2.576, 17.604], [-2.509, 0.958, 17.585], [-8.128, 1.173, 15.54], [-4.064, 4.692, 15.54], [-7.112, -4.106, 15.54], [-3.048, -0.587, 15.54], [-8.636, 3.813, 15.539], [-4.572, 7.332, 15.539], [-7.62, -1.466, 15.539], [-3.556, 2.053, 15.539], [-6.096, 2.933, 15.539], [-2.032, 6.452, 15.539], [-5.08, -2.346, 15.539], [-1.016, 1.173, 15.539], [-6.604, 5.572, 15.539], [-2.54, 9.092, 15.539], [-5.588, 0.293, 15.539], [-1.524, 3.813, 15.539], [-7.112, 4.106, 13.415], [-3.048, 7.625, 13.415], [-6.096, -1.173, 13.415], [-2.032, 2.346, 13.415], [-5.588, -3.813, 13.418], [-1.524, -0.293, 13.418], [-6.604, 1.466, 13.418], [-2.54, 4.986, 13.418], [-5.08, 5.866, 13.418], [-9.144, 2.346, 13.418], [-4.064, 0.587, 13.418], [-8.128, -2.933, 13.418], [-3.556, -2.053, 13.418], [-7.62, -5.572, 13.418], [-4.572, 3.226, 13.418], [-8.636, -0.293, 13.418], [-4.064, -3.519, 11.287], [0.0, 0.0, 11.287], [-5.08, 1.76, 11.287], [-1.016, 5.279, 11.287], [-4.572, -0.88, 11.291], [-8.636, -4.399, 11.291], [-5.588, 4.399, 11.291], [-9.652, 0.88, 11.291], [-2.032, -1.76, 11.291], [-6.096, -5.279, 11.291], [-3.048, 3.519, 11.291], [-7.112, 0.0, 11.291], [-2.54, 0.88, 11.291], [-6.604, -2.64, 11.291], [-3.556, 6.159, 11.291], [-7.62, 2.64, 11.291], [-3.048, -0.587, 9.196], [-7.112, -4.106, 9.196], [-4.064, 4.692, 9.196], [-8.128, 1.173, 9.196], [-3.556, 2.053, 9.152], [-7.62, -1.466, 9.152], [-4.572, 7.332, 9.152], [-8.636, 3.813, 9.152], [-1.016, 1.173, 9.152], [-5.08, -2.346, 9.152], [-2.032, 6.452, 9.152], [-6.096, 2.933, 9.152], [-1.524, 3.813, 9.152], [-5.588, 0.293, 9.152], [-2.54, 9.092, 9.152], [-6.604, 5.572, 9.152], [-2.032, 2.346, 7.0], [-6.096, -1.173, 7.0], [-3.048, 7.625, 7.0], [-7.112, 4.106, 7.0], [-2.54, 4.986, 7.089], [-6.604, 1.466, 7.089], [-1.524, -0.293, 7.089], [-5.588, -3.813, 7.089], [-8.128, -2.933, 7.089], [-4.064, 0.587, 7.089], [-9.144, 2.346, 7.089], [-5.08, 5.866, 7.089], [-8.636, -0.293, 7.089], [-4.572, 3.226, 7.089], [-7.62, -5.572, 7.089], [-3.556, -2.053, 7.089]]}, "structure_after_dft": {"cell_A": [[-2.032, 10.558, 0.0], [-8.128, -7.039, 0.0], [0.0, 0.0, 32.359]], "symbols": ["Ga", "Ga", "Te", "Te", "Ga", "Ga", "Te", "Te", "Ga", "Ga", "Te", "Te", "Ga", "Ga", "Te", "Te", "Ga", "Ga", "Te", "Te", "Ga", "Ga", "Te", "Te", "Ga", "Ga", "Te", "Te", "Au", "Au", "Au", "Au", "Cu", "Cu", "Cu", "Cu", "Cu", "Cu", "Cu", "Cu", "Cu", "Cu", "Cu", "Cu", "Au", "Au", "Au", "Au", "Cu", "Cu", "Cu", "Cu", "Cu", "Cu", "Cu", "Cu", "Cu", "Cu", "Cu", "Cu", "Au", "Au", "Au", "Au", "Cu", "Cu", "Cu", "Cu", "Cu", "Cu", "Cu", "Cu", "Cu", "Cu", "Cu", "Cu", "Au", "Au", "Au", "Au", "Cu", "Cu", "Cu", "Cu", "Cu", "Cu", "Cu", "Cu", "Cu", "Cu", "Cu", "Cu", "Au", "Au", "Au", "Au", "Cu", "Cu", "Cu", "Cu", "Cu", "Cu", "Cu", "Cu", "Cu", "Cu", "Cu", "Cu", "Au", "Au", "Au", "Au", "Cu", "Cu", "Cu", "Cu", "Cu", "Cu", "Cu", "Cu", "Cu", "Cu", "Cu", "Cu"], "positions_A": [[-16.053, 0.185, 23.985], [-16.067, 0.205, 21.535], [-16.041, 2.513, 25.276], [-16.062, 2.505, 20.104], [-18.065, 3.665, 23.992], [-18.051, 3.657, 21.544], [-18.094, 6.023, 25.233], [-18.078, 6.022, 20.276], [-14.037, 3.692, 23.971], [-14.061, 3.689, 21.512], [-14.019, 6.023, 25.273], [-13.995, 6.058, 20.213], [-16.043, 7.195, 24.004], [-16.033, 7.163, 21.568], [-16.061, 9.547, 25.254], [-16.05, 9.536, 20.309], [-9.962, 3.686, 23.967], [-9.978, 3.692, 21.522], [-9.938, 6.022, 25.255], [-9.965, 6.041, 20.226], [-11.984, 7.199, 24.025], [-11.972, 7.202, 21.588], [-11.976, 9.554, 25.273], [-12.008, 9.557, 20.298], [-14.015, 10.728, 24.032], [-14.039, 10.746, 21.601], [-14.027, 13.093, 25.248], [-14.052, 13.052, 20.232], [-1.007, 5.272, 17.658], [-5.096, 1.754, 17.65], [0.009, 0.004, 17.638], [-4.058, -3.507, 17.658], [-9.725, 0.874, 17.577], [-5.657, 4.391, 17.584], [-8.669, -4.41, 17.655], [-4.621, -0.894, 17.619], [-7.066, -0.053, 17.604], [-3.007, 3.469, 17.619], [-6.051, -5.331, 17.58], [-2.0, -1.777, 17.654], [-7.606, 2.684, 17.66], [-3.534, 6.229, 17.582], [-6.585, -2.584, 17.602], [-2.504, 0.951, 17.579], [-8.128, 1.173, 15.546], [-4.064, 4.692, 15.546], [-7.112, -4.106, 15.546], [-3.048, -0.587, 15.546], [-8.636, 3.813, 15.536], [-4.572, 7.332, 15.536], [-7.62, -1.466, 15.536], [-3.556, 2.053, 15.536], [-6.096, 2.933, 15.536], [-2.032, 6.452, 15.536], [-5.08, -2.346, 15.536], [-1.016, 1.173, 15.536], [-6.604, 5.572, 15.536], [-2.54, 9.092, 15.536], [-5.588, 0.293, 15.536], [-1.524, 3.813, 15.536], [-7.112, 4.106, 13.44], [-3.048, 7.625, 13.44], [-6.096, -1.173, 13.44], [-2.032, 2.346, 13.44], [-5.588, -3.813, 13.442], [-1.524, -0.293, 13.442], [-6.604, 1.466, 13.442], [-2.54, 4.986, 13.442], [-5.08, 5.866, 13.442], [-9.144, 2.346, 13.442], [-4.064, 0.587, 13.442], [-8.128, -2.933, 13.442], [-3.556, -2.053, 13.442], [-7.62, -5.572, 13.442], [-4.572, 3.226, 13.442], [-8.636, -0.293, 13.442], [-4.064, -3.519, 11.334], [0.0, 0.0, 11.334], [-5.08, 1.76, 11.334], [-1.016, 5.279, 11.334], [-4.572, -0.88, 11.341], [-8.636, -4.399, 11.341], [-5.588, 4.399, 11.341], [-9.652, 0.88, 11.341], [-2.032, -1.76, 11.341], [-6.096, -5.279, 11.341], [-3.048, 3.519, 11.341], [-7.112, 0.0, 11.341], [-2.54, 0.88, 11.341], [-6.604, -2.64, 11.341], [-3.556, 6.159, 11.341], [-7.62, 2.64, 11.341], [-3.048, -0.587, 9.267], [-7.112, -4.106, 9.267], [-4.064, 4.692, 9.267], [-8.128, 1.173, 9.267], [-3.556, 2.053, 9.229], [-7.62, -1.466, 9.229], [-4.572, 7.332, 9.229], [-8.636, 3.813, 9.229], [-1.016, 1.173, 9.229], [-5.08, -2.346, 9.229], [-2.032, 6.452, 9.229], [-6.096, 2.933, 9.229], [-1.524, 3.813, 9.229], [-5.588, 0.293, 9.229], [-2.54, 9.092, 9.229], [-6.604, 5.572, 9.229], [-2.032, 2.346, 7.092], [-6.096, -1.173, 7.092], [-3.048, 7.625, 7.092], [-7.112, 4.106, 7.092], [-2.54, 4.986, 7.18], [-6.604, 1.466, 7.18], [-1.524, -0.293, 7.18], [-5.588, -3.813, 7.18], [-8.128, -2.933, 7.18], [-4.064, 0.587, 7.18], [-9.144, 2.346, 7.18], [-5.08, 5.866, 7.18], [-8.636, -0.293, 7.18], [-4.572, 3.226, 7.18], [-7.62, -5.572, 7.18], [-3.556, -2.053, 7.18]]}}], "notes_on_the_results": {"notes": ["some of the sheet's atoms lie about a bond's length from the contact's, so mixed states may lie in its gap"]}, "run_times": ["starting structure from the learned potential PET-MAD, 2 runs (108 to 124 atoms): 57 to 72 s each on 16 vCPUs (AMD EPYC).", "r²SCAN+rVV10 relaxation in our DFT code, 2 runs (108 to 124 atoms): 458 to 608 s each on 60 vCPUs (AMD EPYC).", "r²SCAN+rVV10 single point in our DFT code, 2 runs (108 to 124 atoms): 214 to 512 s each on 60 vCPUs (AMD EPYC).", "r²SCAN+rVV10 single points on the whole and its two parts in our DFT code, 2 runs (108 to 124 atoms): 364 to 497 s each on 60 vCPUs (AMD EPYC)."]}